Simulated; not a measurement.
{"formula": "Ba2Ca2P2S", "space_group": "I4/mmm", "property": "refractive index and optical absorption", "method": {"name": "r²SCAN+rVV10 by independent particles, moved to HSE06's gap, without excitons, local fields, phonons or spin–orbit coupling", "program": "dft", "known_error": "In our tests on 54 crystals with direct gaps over 1.2 eV, it missed the refractive index measured below the gap by 3% on average, while Abbe numbers were about a quarter too high, and absorption near the edge was often only half the measured."}, "notes": ["The onsets share the error of HSE06's gap. In our tests on 150 semiconductors to which it gave 1 to 4 eV, HSE06 missed the measured gap by 0.3 eV on average, and was up to about 1 eV too narrow in ionic ones.", "Coordinates of k are in the reciprocal axes of the conventional cell."], "caution": "Some of these results are doubtful; see the notes after them.", "values": {"refractive_index_at_long_wavelengths": 2.75, "electronic_permittivity": 7.58, "refractive_index_at_589_nm": 3.22, "refractive_index_at_589_nm_by_polarisation": {"across c": 3.25, "along c": 3.17}, "birefringence_at_long_wavelengths": 0.167, "birefringence_at_589_nm": 0.078, "abbe_number": null, "onset_of_direct_absorption_at_1_per_μm_eV": 1.21, "onset_above_band_gap_eV": 0.08, "onset_of_direct_absorption_at_10_per_μm_eV": 2.27, "direct_absorption_at_589_nm_per_μm": 6.0, "efficiency_of_an_ideal_solar_cell_0.5_μm_thick_by_direct_absorption_percent": 29.8}, "structure": {"cell": {"a": 5.068, "c": 16.823}, "sites": [["Ba", "4e", 0, 0, 0.1817], ["Ca", "4c", 0, 0.5, 0], ["P", "4e", 0, 0, 0.3751], ["S", "2a", 0, 0, 0]], "relaxed_in": "r²SCAN+rVV10", "starting_structure": "a guess, made by putting other elements into a structure that a learned potential had relaxed, and scaling its cell"}, "ground_state": {"method": "r²SCAN+rVV10", "program": "dft", "energy_above_hull_meV_per_atom": 208, "magnetic_order": "none"}, "notes_on_the_results": {"notes": ["Every transition is moved up by 0.34 eV, which makes the least direct gap 1.19 eV, as in HSE06. The band gap in HSE06 is 1.13 eV, and without phonons nothing is absorbed between the two.", "The transition across r²SCAN+rVV10's least direct gap, at the zone-boundary point k = (0, 0, 1), is allowed: its Kane energy 2|p|²/m is 1.71 eV, as a mean over polarisations (2.6 across c and 0.00 along c). That is summed over the 2 transitions within about 0.03 eV of the lowest.", "Some polarisation reaches 1 per μm at 1.20 eV, and at 1.66 eV all of them do, a spread of 0.46 eV. By axis, it is first reached at 1.20 eV across c and 1.66 eV along c.", "Up to 8 eV, the mean ε₂, smoothed, has a peak of 9.1 at 3.4 eV.", "Light of 589 nm lies above the direct gap, so the index there is the real part of a complex one, which we haven't tested and which can change fast with the wavelength. The mean index rises by 0.2421 from 656 to 486 nm, for an Abbe number of 9.2, which doesn't count, since the crystal absorbs at or near those wavelengths.", "Sunlight (AM1.5G) offers 43.4 mA/cm² above the band gap of 1.13 eV, of which a film 500 nm thick on a mirror, with no reflection at its front, absorbs 38.8 by direct transitions. With only the radiative loss of a perfect absorber with that gap, a film's efficiency would be 29.8%.", "The remaining notes are on the crystal's structure and ground state.", "At its size, the gap in r²SCAN+rVV10 is typically 20 to 40% too narrow, by our tests, and can be under half the real one."]}, "run_times": {"this_property": ["HSE06 single point with band energies (7 atoms, 64 k-points, bands at 2 k-points): 14 s on 16 vCPUs (AMD EPYC).", "r²SCAN+rVV10 single point with independent-particle optics, 2 runs (7 atoms, 147 k-points): 12 s (1 k-point for the optics, 32 empty bands) and 61 s (59 empty bands) on 4 vCPUs (AMD EPYC).", "Together these used 8.6 vCPU-minutes."]}}